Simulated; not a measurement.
{"formula": "HfVCo", "space_group": "Imma", "property": "relaxed structure and formation energy", "method": {"name": "r²SCAN", "program": "dft", "known_error": "On alloys and other crystals with few anions or none in our tests, it missed measured formation enthalpies by 0.05 eV per atom and volumes by 1.5% on average. Its competing phases and elements may have used any of our builds. Put on one zero, their energies agreed within 0.13 meV per atom in nine of ten, but about one magnetic run in fifty ended in another state."}, "notes": ["A learned potential took the relaxation's first steps, and DFT finished it. No distortion of lower symmetry was looked for, except any that an order of spins or orbitals brings, so the crystal may be unstable against one.", "The values with spin–orbit coupling rest on a further run, with no atom moved. All the others leave it out.", "The hull is built from a list of measured and predicted phases of these elements, in the same method. Most of those were relaxed by a learned potential and then loosely by DFT, which in a few left the potential's cell as it was.", "In our tests the cohesive energies of 22 transition metals missed by 0.4 eV per atom on average, and a compound carries its elements' errors in proportion.", "The states at the Fermi level are averaged over about 0.1 eV.", "The formation energy is relative to hcp Hf, bcc V and ferromagnetic fcc Co (lower in r²SCAN than its usual form).", "Our list of phases has no other structure of this formula, so none was compared.", "r²SCAN puts the magnetic metals Cr, Fe and Co too low in energy beside many of their compounds, so one that has been made can seem unstable, most of all where that element is among its competing phases. In our tests, the formation energies of CoSb, Co₂P, Zr₂Co, HfCo₂, FeGe, FeSi and Cr₃Si lay about 0.1 to 0.2 eV per atom above measured ones, but those of Pt's alloys with Cr or Fe (CrPt₃, FePt, FePt₃ and Fe₃Pt) lay about as far below."], "structure": {"cell": {"a": 4.852, "b": 5.139, "c": 7.016}, "sites": [["Hf", "4e", 0, 0.25, 0.6247], ["V", "4c", 0.25, 0.25, 0.25], ["Co", "4a", 0, 0, 0]], "relaxed_in": "r²SCAN", "before_relaxation": {"source": "a calculated one from the Alexandria database", "space_group": "Imma", "cell": {"a": 4.877, "b": 5.156, "c": 7.084}, "sites": [["Hf", "4e", 0, 0.25, 0.6241], ["V", "4c", 0.25, 0.25, 0.25], ["Co", "4a", 0, 0, 0]]}}, "values": {"formation_energy_eV_per_atom": -0.215, "energy_above_hull_meV_per_atom": 60, "cohesive_energy_eV_per_atom": 5.47, "band_gap_eV": 0.0, "states_at_fermi_level_per_eV_per_atom": 0.71, "unenhanced_sommerfeld_coefficient_mJ_per_K2_per_mol_of_atoms": 1.68, "density_g_per_cm3": 10.95, "volume_Å3_per_atom": 14.58, "magnetic_order": "none", "formation_energy_with_spin_orbit_eV_per_atom": -0.22, "band_gap_with_spin_orbit_eV": 0.0, "states_at_fermi_level_with_spin_orbit_per_eV_per_atom": 0.71, "dimensions_of_bonding": 3, "is_polar": false, "nearest_neighbours_Å": {"V–V": 2.43, "V–Co": 2.49, "Hf–Co": 2.88}, "neighbours": {"Hf": "6 Co (4 at 2.88 and 2 at 2.93 Å), 6 V (2 at 2.90 and 4 at 2.97 Å) and 4 Hf (2 at 3.00 and 2 at 3.11 Å)", "V": "2 V at 2.43 Å, 4 Co at 2.49 Å and 6 Hf (2 at 2.90 and 4 at 2.97 Å) [icosahedron]", "Co": "4 V at 2.49 Å, 2 Co at 2.57 Å and 6 Hf (4 at 2.88 and 2 at 2.93 Å) [icosahedron]"}, "lowest_mixture_of_other_formulas": [{"formula": "HfCo", "space_group": "Pm-3m", "share_of_atoms": 0.667, "formation_energy_eV_per_atom": -0.412, "structure_is_from": "the Materials Project"}, {"formula": "V", "share_of_atoms": 0.333}], "energy_above_that_mixture_meV_per_atom": 60}, "notes_on_the_results": {"notes": ["The relaxed crystal is itself among the listed phases, one from Alexandria.", "No lower state came from starting with parallel or opposed spins. The first, coarse run had moments, which died in the relaxation."]}, "run_times": {"relaxation_and_ground_state": ["The learned potential PET-OMat, first guess at the structure, which DFT may not use (6 atoms): 9 s on 4 vCPUs (Intel Xeon).", "r²SCAN single point, 9 runs: from 8 s (6 atoms, 384 k-points, light settings) to 42 s (12 atoms, 192 k-points, spin-polarised, light settings) on 4 vCPUs (AMD EPYC), summing to 3.1 min.", "r²SCAN single point, 2 runs (12 atoms, 192 k-points, spin-polarised, light settings): 15 to 26 s each on 16 vCPUs (AMD EPYC).", "r²SCAN relaxation, 2 runs (6 atoms, 432 k-points, spin-polarised): 15 s (6 steps) and 16 s (7 steps) on 16 vCPUs (AMD EPYC).", "r²SCAN single point with band energies (6 atoms, 8×8×8 k-mesh, bands at 369 k-points): 7 s on 16 vCPUs (AMD EPYC).", "r²SCAN single point with density of states (6 atoms, 192 k-points, 1,536-point k-mesh for the density of states): 17 s on 4 vCPUs (AMD EPYC).", "r²SCAN+SOC single point with density of states (6 atoms, 192 k-points, 1,536-point k-mesh for the density of states): 21 s on 16 vCPUs (AMD EPYC).", "Together these used 41 vCPU-minutes."]}}